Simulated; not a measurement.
{"formula": "C4H8MnN2O6", "space_group": "C2/c", "property": "lattice thermal conductivity", "of": {"temperature_K": 300}, "method": {"name": "the phonons' Boltzmann equation with three-phonon, four-phonon and isotope scattering but none by spins, and wave-like tunnelling between branches, on forces from r²SCAN+U+rVV10", "program": "The DFT code, phono3py 4.13 and FourPhonon 1.3, with our own scripts for the force constants", "known_error": "In our tests near 300 K, some in PBEsol, crystals that were too anharmonic for this method or had imaginary modes came out at 0.3 to 4 times the measured value."}, "notes": ["The forces are those of the antiferromagnetic state that was calculated, at 0 K. Heat that the spins carry is left out, and so is their scattering of phonons. That scattering would lower the lattice's part, above all where the spins are disordered. In our test at 300 K, MnF₂, MnO and MnTe, and NiO and Fe₂O₃ with a U, came out at 0.7 to 1.4 times their measured conductivities, but Cr₂O₃ at 3.4 times.", "An element's sites are numbered in the order in which the structure lists them.", "Wavevectors q are in the reciprocal axes of the conventional cell.", "The remaining notes are on the crystal's structure and ground state.", "In our tests on oxides of divalent Mn or Ni, the gap in r²SCAN with a U was mostly too narrow, by up to 1.8 eV.", "r²SCAN+U+rVV10 can choose the wrong magnetic order, or give one to a crystal that really has none."], "caution": "Some of these results are doubtful; see the notes after them.", "values": {"conductivity_W_per_m_K": null}, "structure": {"cell": {"a": 12.72, "b": 8.755, "c": 8.089, "beta": 115}, "sites": [["N", "8f", 0.0704, 0.2085, 0.3978], ["H", "4e", 0, 0.4031, 0.25], ["H", "4e", 0, 0.6897, 0.25], ["H", "8f", 0.076, 0.0917, 0.3972], ["H", "8f", 0.1215, 0.2693, 0.512], ["H", "8f", 0.2476, 0.0671, 0.6738], ["Mn", "4c", 0.25, 0.25, 0], ["C", "4e", 0, 0.279, 0.25], ["C", "4e", 0, 0.8156, 0.25], ["C", "8f", 0.2092, 0.4928, 0.7062], ["O", "8f", 0.09, 0.1176, 0.86], ["O", "8f", 0.1639, 0.4461, 0.0517], ["O", "8f", 0.2078, 0.3513, 0.7343]], "relaxed_in": "r²SCAN+U+rVV10 (U = 1.7 eV on Mn)", "starting_structure": "a measured one from the Crystallography Open Database"}, "ground_state": {"method": "r²SCAN+U+rVV10", "program": "dft", "energy_above_hull_meV_per_atom": 125, "magnetic_order": "antiferromagnetic"}, "notes_on_the_results": {"notes": ["The conductivity isn't settled, since the calculation gives its phonons a mean width of 85.2% of their frequencies, counting none as over 100%, which is too wide for the method, whose limit is 8%. That width may be the method's error, since the crystal has stiff bonds, with phonons up to 3383 cm⁻¹, and where such bonds swing, as in a molecular ion, this method can overstate four-phonon scattering. Without four-phonon scattering, whose calculated rates are unsure once they are so high, the mean width would be 7.4%. The fitted force constants give no imaginary phonon.", "The solution itself came to 2.37 W/(m K), as a mean over directions. That and the figures below may be far off, and count as no values. In our tests, crystals that were too anharmonic mostly came out at 0.4 to 0.9 times their measured conductivities, but CuI at 4 times. The force constants were fitted to the forces in 70 randomly displaced supercells, with Born charges found by perturbation theory with PBEsol+U, on the crystal as relaxed in that, with a U of 3.9 eV on Mn.", "By direction, the solution came to 0.53 W/(m K) along a, 3.66 along b and 1.86 along c, and its principal values are 0.28, 3.16 and 3.66. The lowest lies 17° from a.", "The heat capacity is 1.99 MJ/(m³ K). In displacements as large as classical thermal motion's, the cubic forces are 15% of the harmonic ones. The strongest bonds set that figure, which says little of a loosely held atom. Over all the modes, most of which carry little heat, the phonons' widths are on average 85.2% of their frequencies, and would be 7.4% without four-phonon scattering. Four-phonon collisions make 93% of the scattering of those that carry the heat.", "Half of the heat is carried by phonons below 43 cm⁻¹, and nine tenths below 311, in a spectrum that reaches 3383 and whose widest gap runs from 1762 to 2981. Half is carried by free paths of over 0.13 nm, in modes that hold 1.0% of the heat capacity. Half is carried by phonons that are faster than 2.0 km/s, and half by those that live longer than 0.06 ps. These medians follow whichever modes still carry the heat, so more scattering can raise them. Those figures are of the mean over directions. In the worst one, half of the heat is carried by modes that hold 0.37% of the heat capacity, and the carriers' velocities have a median component that way of 1.3 km/s, and their lifetimes a median of 0.09 ps. In the best, those are 0.94%, 1.3 km/s and 0.03 ps.", "By frequency, in steps of 50 cm⁻¹ from zero, the shares of the heat are 59, 14, 5, 1, 2, 6 and 9%, with 5% above 350. By branch, counted from the lowest at each wavevector, the first 6 carry 20, 31, 11, 1, 1 and 1%, and the other 120 together 35%.", "These are the 8 modes with the largest shares of the heat on this mesh of 90 wavevectors, each with its number of equivalent wavevectors, its frequency, speed and lifetime, and their joint share: branch 2 at q = (1/3, 0, −1/5), ×2, 21 cm⁻¹, 3.0 km/s, 0.37 ps, 8.3%; branch 1 at q = (0, 0, 1/5), ×2, 20 cm⁻¹, 2.3 km/s, 0.49 ps, 6.0%; branch 2 at q = (1/3, 0, 0), ×2, 18 cm⁻¹, 1.8 km/s, 0.61 ps, 4.7%; branch 3 at q = (1/3, 0, −1/5), ×2, 28 cm⁻¹, 2.9 km/s, 0.19 ps, 3.9%; branch 1 at q = (1/3, 0, −1/5), ×2, 20 cm⁻¹, 2.1 km/s, 0.34 ps, 3.9%; branch 2 at q = (0, 0, 1/5), ×2, 29 cm⁻¹, 2.8 km/s, 0.20 ps, 3.7%; branch 2 at q = (1/3, 0, 1/5), ×2, 43 cm⁻¹, 2.9 km/s, 0.20 ps, 3.4%; branch 2 at q = (0, 1/3, 1/5), ×4, 40 cm⁻¹, 2.9 km/s, 0.06 ps, 3.0%. The modes nearest Γ also stand for the longer waves that the mesh misses, so their shares, and those of the lowest frequencies, depend on the mesh. The four-phonon rates are sampled at random, so the lifetime and share of a mode that is scattered mostly that way can be far off.", "It would be 18% higher without four-phonon scattering, the same with one isotope of each element, and the same by relaxation times, which treat every collision as resisting the flow. Tunnelling between modes gives 99% of it, or 2.4 W/(m K), which is left out of the shares of the heat above. In grains of 100 nm, whose walls scatter every phonon, it is 2.37 W/(m K), or 100% as much. That includes 2.4 W/(m K) of tunnelling, which was calculated again with the walls' scattering added to the modes' widths. Of the heat in those grains, tunnelling aside, half is carried below 43 cm⁻¹ and nine tenths below 311, and the lowest three branches carry 62%. With tunnelling, the conductivity within such a grain is 0.53 W/(m K) along a, 3.66 along b and 1.86 along c. Tunnelling isn't calculated again for the mean values without four-phonon scattering and with one isotope of each element, but is held at 2.4 W/(m K).", "By the fitted force constants, the lowest optical mode at Γ is 48 cm⁻¹, with 56% of its kinetic energy on O (28% on O3 and 22% on O1), 27% on C (13% on C2) and 12% on N; and the lowest mode of the waves that double the cell, at the zone-boundary point q = (1, 0, 0), is 31 cm⁻¹, with 40% of its kinetic energy on O (15% on O1 and 14% on O3), 36% on Mn and 13% on C. Under 40 cm⁻¹ the fit can be off by tens of cm⁻¹, and can hide a weak instability. A mode can be low because its atoms are heavy, so these shares needn't show which atom is held most loosely.", "At 300 K its phonons are strongly damped. Heat then also shifts their frequencies, which is left out, and can change the value by a third or more. The widths and the four-phonon share may be too high, and the conductivity too low, since the crystal has stiff bonds, with phonons up to 3383 cm⁻¹, and where such bonds swing, as in a molecular ion, this method can overstate four-phonon scattering. Hydrogen's zero-point motion is large, and its effect on the force constants is left out. In our test, r²SCAN gave LiH 1.5 times its measured conductivity, and NaH 3 times a pressed pellet's.", "A separate calculation of its harmonic spectrum, by frozen waves, found no imaginary mode at its own wavevectors.", "The remaining notes are on the crystal's structure and ground state.", "Its volume ends 6% smaller than in the measured structure from which it began.", "In rougher runs, whose k-points may differ, another magnetic order lies only 2.1 meV per Mn above the one that is given, and has a gap in r²SCAN+U+rVV10 that is about 0.3 eV narrower."]}, "run_times": {"this_property": ["Drawing of randomly displaced supercells: 6 s on 4 vCPUs (AMD EPYC).", "r²SCAN+U+rVV10 single point, 74 runs (spin-polarised): from 10 s (126 atoms, 2 k-points) to 61 s (210 atoms, 2 k-points) on 16 vCPUs (AMD EPYC), summing to 30 min.", "PBEsol+U single point (42 atoms, 24 k-points, spin-polarised): 9 s on 16 vCPUs (AMD EPYC).", "PBEsol+U relaxation, 3 runs (42 atoms, spin-polarised): from 15 s (24 k-points, 2 steps) to 29 s (96 k-points, 2 steps) on 16 vCPUs (AMD EPYC), summing to 70 s.", "PBEsol+U single point with band energies, 2 runs (42 atoms, 96 k-points, spin-polarised): 47 s (bands at 82 k-points) and 50 s (bands at 120 k-points) on 16 vCPUs (AMD EPYC).", "PBEsol+U DFPT permittivity and Born charges with their ground state (42 atoms, 24 k-points, further k-points of its own for the field's response, spin-polarised): 65 s on 16 vCPUs (AMD EPYC).", "phono3py and FourPhonon, phonon Boltzmann transport with three-phonon scattering and randomly sampled four-phonon processes, after a fit of force constants to given forces (42 atoms, 90 three-phonon q-points): 11 min on 16 vCPUs (AMD EPYC).", "Together these used 12 vCPU-hours."]}}